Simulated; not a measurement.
{"material": "amorphous Al₀.₇Ti₀.₃O₁.₆₅ on 4H-SiC", "family": "amorphous insulators on GaN and silicon carbide", "design": {"channel": "4H-SiC", "host": "Al", "guest": "Ti", "share": 0.3, "nitrogen": 0}, "what": "one periodic stack of amorphous Al₀.₇Ti₀.₃O₁.₆₅ and 4H-SiC(0001), with two interfaces", "formula": "Al28Ti12C120H24O78Si120", "method": "Quenched from the melt with the learned potential PET-MAD, and partly relaxed in r²SCAN with the channel's inner planes held. The barriers use this stack's line-up, HSE06 edges for the channel, and dielectric-dependent PBE0 edges for the vibrating glass. The channel is two mirrored halves, whose backs are capped with hydrogen and face each other across a gap.", "check_against_measurements": {"summary": "Barriers for holes were compared with 18 photoemission values from three groups, mostly of simple oxides on GaN. A change of insulator within one group's values was 0.63 eV off, against 1.03 eV for predicting no change, but among the metal oxides alone it was hardly better than predicting no change. Barriers for electrons failed the same check (1.6 eV off, no better than no change), and oxynitrides, the interface's own dipole and the other properties are unchecked.", "properties": {"barrier for holes": {"bar": "missed, with an error in a change of 0.63 eV, where 0.5 was allowed and predicting no change gives 1.03", "least_change_taken_as_resolved": "0.65 eV"}}, "failed": {"barrier for electrons": "an error in a change of 1.63 eV, against a bar of 0.50 and 1.60 for predicting no change"}}, "known_limit": "Against 12 measured cases on GaN and SiC, ten of this method's conduction edges were within about 0.8 eV, as often high as low. MgO's was about 3 eV too low, and that of an oxide of Al and Ti 1.5 eV too high. So a change in the barrier for electrons between insulators was no better than predicting none.", "caveats": ["By our own rule, a cell is partly crystallised if its cations' strongest Bragg peak is over half a perfect crystal's. Glassy ones have 0.15 to 0.4 of it, and some lie between.", "The hybrid's gaps of these glasses can miss those of real films by about 2 eV either way. Silica's is 9.9 eV against a measured 8.9 (Afanas'ev and Stesmans, 2000), and MgO's barriers on GaN are 2.3 eV for holes and 0.1 for electrons, against a measured 1.2 and 2.8 (Supardan and colleagues, 2019)."], "why_null": "On GaN, this method put the conduction edge about 3 eV too low for MgO, and 1.5 eV too high for an oxide of Al and Ti, so it gives no barrier for electrons for insulators like those.", "against_photoemission": "This very pair wasn't compared. In the check's Al₂O₃ on 4H-SiC, the insulator's conduction edge over the channel's valence edge is 0.82 eV below one group's measured value, and the barrier for holes is 0.71 eV above one group's measured value. This design may miss by another amount.", "quench_ps": 14.7, "partly_crystallised": false, "strongest_bragg_peak_of_the_cations": 0.216, "barriers_ev": {"electrons": null, "holes": 2.294}, "r2scan_gap_at_one_k_point_ev": 1.648, "largest_force_left_ev_angstrom": 0.101, "structure_from_learned_potential": {"lattice_angstrom": [[9.228, 5.328, 0.0], [-9.228, 5.328, 0.0], [0.0, 0.0, 44.753]], "sites_fractional": [["Si", 0.0001, 0.5047, 0.6105], ["Si", 0.1665, 0.8351, 0.6113], ["Si", 0.9964, 0.0051, 0.613], ["Si", 0.163, 0.3357, 0.6113], ["Si", 0.3327, 0.6651, 0.6109], ["Si", 0.3371, 0.1641, 0.6142], ["Si", 0.4993, 0.5043, 0.613], ["Si", 0.6668, 0.8358, 0.6113], ["Si", 0.4951, 0.9924, 0.6115], ["Si", 0.6647, 0.3431, 0.6155], ["Si", 0.8343, 0.6728, 0.6111], ["Si", 0.8323, 0.1725, 0.6134], ["C", 0.1684, 0.6705, 0.5974], ["C", 0.3319, 1.0, 0.5977], ["C", 0.1681, 0.168, 0.6005], ["C", 0.3319, 0.4988, 0.5977], ["C", 0.4999, 0.8302, 0.597], ["C", 0.4972, 0.3352, 0.5998], ["C", 0.6667, 0.6684, 0.5979], ["C", 0.8318, 0.0042, 0.5983], ["C", 0.663, 0.1702, 0.601], ["C", 0.8321, 0.5035, 0.5986], ["C", 0.001, 0.8395, 0.5985], ["C", 0.9977, 0.3359, 0.5972], ["Si", 0.1673, 0.6676, 0.5555], ["Si", 0.333, 0.0002, 0.5559], ["Si", 0.1673, 0.1667, 0.5568], ["Si", 0.3332, 0.4995, 0.5558], ["Si", 0.5, 0.8326, 0.5555], ["Si", 0.4993, 0.3333, 0.5569], ["Si", 0.6664, 0.6666, 0.5559], ["Si", 0.8331, 0.0008, 0.5561], ["Si", 0.6661, 0.168, 0.5572], ["Si", 0.8324, 0.4999, 0.5562], ["Si", 0.0002, 0.8347, 0.556], ["Si", 0.9993, 0.3335, 0.5557], ["C", 0.1667, 0.5, 0.5421], ["C", 0.3333, 0.8333, 0.5421], ["C", 0.1667, 1.0, 0.5421], ["C", 0.3333, 0.3333, 0.5421], ["C", 0.5, 0.6667, 0.5421], ["C", 0.5, 0.1667, 0.5421], ["C", 0.6667, 0.5, 0.5421], ["C", 0.8333, 0.8333, 0.5421], ["C", 0.6667, 1.0, 0.5421], ["C", 0.8333, 0.3333, 0.5421], ["C", 0.0, 0.6667, 0.5421], ["C", 0.0, 0.1667, 0.5421], ["Si", 0.1667, 0.5, 0.4998], ["Si", 0.3333, 0.8333, 0.4998], ["Si", 0.1667, 1.0, 0.4998], ["Si", 0.3333, 0.3333, 0.4998], ["Si", 0.5, 0.6667, 0.4998], ["Si", 0.5, 0.1667, 0.4998], ["Si", 0.6667, 0.5, 0.4998], ["Si", 0.8333, 0.8333, 0.4998], ["Si", 0.6667, 1.0, 0.4998], ["Si", 0.8333, 0.3333, 0.4998], ["Si", 0.0, 0.6667, 0.4998], ["Si", 0.0, 0.1667, 0.4998], ["C", 0.1667, 0.6667, 0.4857], ["C", 0.3333, 0.0, 0.4857], ["C", 0.1667, 0.1667, 0.4857], ["C", 0.3333, 0.5, 0.4857], ["C", 0.5, 0.8333, 0.4857], ["C", 0.5, 0.3333, 0.4857], ["C", 0.6667, 0.6667, 0.4857], ["C", 0.8333, 0.0, 0.4857], ["C", 0.6667, 0.1667, 0.4857], ["C", 0.8333, 0.5, 0.4857], ["C", 0.0, 0.8333, 0.4857], ["C", 0.0, 0.3333, 0.4857], ["Si", 0.1667, 0.6667, 0.4435], ["Si", 0.3333, 0.0, 0.4435], ["Si", 0.1667, 0.1667, 0.4435], ["Si", 0.3333, 0.5, 0.4435], ["Si", 0.5, 0.8333, 0.4435], ["Si", 0.5, 0.3333, 0.4435], ["Si", 0.6667, 0.6667, 0.4435], ["Si", 0.8333, 0.0, 0.4435], ["Si", 0.6667, 0.1667, 0.4435], ["Si", 0.8333, 0.5, 0.4435], ["Si", 0.0, 0.8333, 0.4435], ["Si", 0.0, 0.3333, 0.4435], ["C", 1.0, 0.5, 0.4296], ["C", 0.1667, 0.8333, 0.4296], ["C", 0.0, 0.0, 0.4296], ["C", 0.1667, 0.3333, 0.4296], ["C", 0.3333, 0.6667, 0.4296], ["C", 0.3333, 0.1667, 0.4296], ["C", 0.5, 0.5, 0.4296], ["C", 0.6667, 0.8333, 0.4296], ["C", 0.5, 1.0, 0.4296], ["C", 0.6667, 0.3333, 0.4296], ["C", 0.8333, 0.6667, 0.4296], ["C", 0.8333, 0.1667, 0.4296], ["Si", 1.0, 0.5, 0.3873], ["Si", 0.1667, 0.8333, 0.3873], ["Si", 0.0, 0.0, 0.3873], ["Si", 0.1667, 0.3333, 0.3873], ["Si", 0.3333, 0.6667, 0.3873], ["Si", 0.3333, 0.1667, 0.3873], ["Si", 0.5, 0.5, 0.3873], ["Si", 0.6667, 0.8333, 0.3873], ["Si", 0.5, 1.0, 0.3873], ["Si", 0.6667, 0.3333, 0.3873], ["Si", 0.8333, 0.6667, 0.3873], ["Si", 0.8333, 0.1667, 0.3873], ["C", 0.1667, 0.6667, 0.3732], ["C", 0.3333, 0.0, 0.3732], ["C", 0.1667, 0.1667, 0.3732], ["C", 0.3333, 0.5, 0.3732], ["C", 0.5, 0.8333, 0.3732], ["C", 0.5, 0.3333, 0.3732], ["C", 0.6667, 0.6667, 0.3732], ["C", 0.8333, 0.0, 0.3732], ["C", 0.6667, 0.1667, 0.3732], ["C", 0.8333, 0.5, 0.3732], ["C", 0.0, 0.8333, 0.3732], ["C", 0.0, 0.3333, 0.3732], ["H", 0.1667, 0.6667, 0.3493], ["H", 0.3333, 0.0, 0.3493], ["H", 0.1667, 0.1667, 0.3493], ["H", 0.3333, 0.5, 0.3493], ["H", 0.5, 0.8333, 0.3493], ["H", 0.5, 0.3333, 0.3493], ["H", 0.6667, 0.6667, 0.3493], ["H", 0.8333, 0.0, 0.3493], ["H", 0.6667, 0.1667, 0.3493], ["H", 0.8333, 0.5, 0.3493], ["H", 0.0, 0.8333, 0.3493], ["H", 0.0, 0.3333, 0.3493], ["Si", 0.0011, 0.5032, 0.0009], ["Si", 0.1695, 0.8386, 0.0002], ["Si", 0.0013, 0.0034, 0.9988], ["Si", 0.1659, 0.3335, 0.9982], ["Si", 0.3354, 0.6685, 0.9997], ["Si", 0.3333, 0.1651, 0.9994], ["Si", 0.5028, 0.5045, 0.9979], ["Si", 0.6646, 0.8325, 0.9991], ["Si", 0.5036, 0.0049, 0.0003], ["Si", 0.6734, 0.3363, 0.9995], ["Si", 0.834, 0.6677, 0.9989], ["Si", 0.8325, 0.1671, 0.9998], ["C", 0.1682, 0.6695, 0.014], ["C", 0.3356, 0.0014, 0.0145], ["C", 0.1684, 0.1689, 0.0137], ["C", 0.3339, 0.5003, 0.0128], ["C", 0.5004, 0.8356, 0.0137], ["C", 0.5031, 0.3354, 0.0117], ["C", 0.6682, 0.6682, 0.0136], ["C", 0.8325, 0.0002, 0.0133], ["C", 0.6694, 0.1699, 0.0144], ["C", 0.8351, 0.5025, 0.0145], ["C", 0.0009, 0.8359, 0.0129], ["C", 0.0001, 0.3351, 0.0135], ["Si", 0.167, 0.6672, 0.0563], ["Si", 0.3335, 0.0001, 0.0564], ["Si", 0.167, 0.1672, 0.0558], ["Si", 0.3334, 0.4997, 0.0555], ["Si", 0.5001, 0.8337, 0.056], ["Si", 0.5006, 0.334, 0.0553], ["Si", 0.6669, 0.667, 0.0558], ["Si", 0.8331, 0.9998, 0.0558], ["Si", 0.6674, 0.1674, 0.0564], ["Si", 0.8334, 0.5002, 0.0564], ["Si", 0.9999, 0.834, 0.0557], ["Si", 0.0, 0.3335, 0.056], ["C", 0.1667, 0.5, 0.0702], ["C", 0.3333, 0.8333, 0.0702], ["C", 0.1667, 1.0, 0.0702], ["C", 0.3333, 0.3333, 0.0702], ["C", 0.5, 0.6667, 0.0702], ["C", 0.5, 0.1667, 0.0702], ["C", 0.6667, 0.5, 0.0702], ["C", 0.8333, 0.8333, 0.0702], ["C", 0.6667, 1.0, 0.0702], ["C", 0.8333, 0.3333, 0.0702], ["C", 0.0, 0.6667, 0.0702], ["C", 0.0, 0.1667, 0.0702], ["Si", 0.1667, 0.5, 0.1125], ["Si", 0.3333, 0.8333, 0.1125], ["Si", 0.1667, 1.0, 0.1125], ["Si", 0.3333, 0.3333, 0.1125], ["Si", 0.5, 0.6667, 0.1125], ["Si", 0.5, 0.1667, 0.1125], ["Si", 0.6667, 0.5, 0.1125], ["Si", 0.8333, 0.8333, 0.1125], ["Si", 0.6667, 1.0, 0.1125], ["Si", 0.8333, 0.3333, 0.1125], ["Si", 0.0, 0.6667, 0.1125], ["Si", 0.0, 0.1667, 0.1125], ["C", 0.1667, 0.6667, 0.1266], ["C", 0.3333, 0.0, 0.1266], ["C", 0.1667, 0.1667, 0.1266], ["C", 0.3333, 0.5, 0.1266], ["C", 0.5, 0.8333, 0.1266], ["C", 0.5, 0.3333, 0.1266], ["C", 0.6667, 0.6667, 0.1266], ["C", 0.8333, 0.0, 0.1266], ["C", 0.6667, 0.1667, 0.1266], ["C", 0.8333, 0.5, 0.1266], ["C", 0.0, 0.8333, 0.1266], ["C", 0.0, 0.3333, 0.1266], ["Si", 0.1667, 0.6667, 0.1688], ["Si", 0.3333, 0.0, 0.1688], ["Si", 0.1667, 0.1667, 0.1688], ["Si", 0.3333, 0.5, 0.1688], ["Si", 0.5, 0.8333, 0.1688], ["Si", 0.5, 0.3333, 0.1688], ["Si", 0.6667, 0.6667, 0.1688], ["Si", 0.8333, 0.0, 0.1688], ["Si", 0.6667, 0.1667, 0.1688], ["Si", 0.8333, 0.5, 0.1688], ["Si", 0.0, 0.8333, 0.1688], ["Si", 0.0, 0.3333, 0.1688], ["C", 1.0, 0.5, 0.1827], ["C", 0.1667, 0.8333, 0.1827], ["C", 0.0, 0.0, 0.1827], ["C", 0.1667, 0.3333, 0.1827], ["C", 0.3333, 0.6667, 0.1827], ["C", 0.3333, 0.1667, 0.1827], ["C", 0.5, 0.5, 0.1827], ["C", 0.6667, 0.8333, 0.1827], ["C", 0.5, 1.0, 0.1827], ["C", 0.6667, 0.3333, 0.1827], ["C", 0.8333, 0.6667, 0.1827], ["C", 0.8333, 0.1667, 0.1827], ["Si", 1.0, 0.5, 0.225], ["Si", 0.1667, 0.8333, 0.225], ["Si", 0.0, 0.0, 0.225], ["Si", 0.1667, 0.3333, 0.225], ["Si", 0.3333, 0.6667, 0.225], ["Si", 0.3333, 0.1667, 0.225], ["Si", 0.5, 0.5, 0.225], ["Si", 0.6667, 0.8333, 0.225], ["Si", 0.5, 1.0, 0.225], ["Si", 0.6667, 0.3333, 0.225], ["Si", 0.8333, 0.6667, 0.225], ["Si", 0.8333, 0.1667, 0.225], ["C", 0.1667, 0.6667, 0.2391], ["C", 0.3333, 0.0, 0.2391], ["C", 0.1667, 0.1667, 0.2391], ["C", 0.3333, 0.5, 0.2391], ["C", 0.5, 0.8333, 0.2391], ["C", 0.5, 0.3333, 0.2391], ["C", 0.6667, 0.6667, 0.2391], ["C", 0.8333, 0.0, 0.2391], ["C", 0.6667, 0.1667, 0.2391], ["C", 0.8333, 0.5, 0.2391], ["C", 0.0, 0.8333, 0.2391], ["C", 0.0, 0.3333, 0.2391], ["H", 0.1667, 0.6667, 0.263], ["H", 0.3333, 0.0, 0.263], ["H", 0.1667, 0.1667, 0.263], ["H", 0.3333, 0.5, 0.263], ["H", 0.5, 0.8333, 0.263], ["H", 0.5, 0.3333, 0.263], ["H", 0.6667, 0.6667, 0.263], ["H", 0.8333, 0.0, 0.263], ["H", 0.6667, 0.1667, 0.263], ["H", 0.8333, 0.5, 0.263], ["H", 0.0, 0.8333, 0.263], ["H", 0.0, 0.3333, 0.263], ["O", 0.1322, 0.7369, 0.8591], ["O", 0.4355, 0.5698, 0.7938], ["O", 0.8144, 0.9562, 0.8622], ["Ti", 0.1407, 0.5958, 0.835], ["Al", 0.7986, 0.3702, 0.875], ["Ti", 0.3346, 0.7843, 0.8872], ["O", 0.0847, 0.0557, 0.7455], ["O", 0.5366, 0.3964, 0.7014], ["Al", 0.513, 0.4016, 0.7421], ["O", 0.0192, 0.5247, 0.6467], ["O", 0.2346, 0.1397, 0.8], ["O", 0.2699, 0.5816, 0.8589], ["Al", 0.9391, 0.4818, 0.7153], ["Al", 0.2864, 0.2018, 0.8354], ["O", 0.9528, 0.9052, 0.8074], ["O", 0.3244, 0.6685, 0.963], ["O", 0.4375, 0.7249, 0.699], ["Al", 0.8813, 0.7221, 0.8213], ["O", 0.1226, 0.5547, 0.6992], ["O", 0.3262, 0.1408, 0.9635], ["O", 0.5417, 0.2166, 0.9156], ["O", 0.5766, 0.6647, 0.8522], ["O", 0.6361, 0.0706, 0.7436], ["O", 0.6425, 0.816, 0.9628], ["Al", 0.1558, 0.5015, 0.6643], ["O", 0.8243, 0.2949, 0.7089], ["O", 0.6487, 0.0058, 0.9119], ["Al", 0.4428, 0.2235, 0.6864], ["Al", 0.5385, 0.5431, 0.8219], ["Al", 0.0002, 0.7182, 0.6719], ["O", 0.6594, 0.3762, 0.651], ["O", 0.9801, 0.0165, 0.65], ["O", 0.997, 0.8573, 0.6958], ["Ti", 0.5526, 0.6721, 0.9346], ["O", 0.1414, 0.3184, 0.9621], ["O", 0.8339, 0.1656, 0.9626], ["Al", 0.1506, 0.9484, 0.7231], ["Al", 0.3462, 0.9583, 0.6706], ["Al", 0.9907, 0.1648, 0.947], ["O", 0.1057, 0.43, 0.7979], ["O", 0.7081, 0.344, 0.9624], ["O", 0.8474, 0.6919, 0.648], ["Al", 0.9431, 0.0382, 0.8317], ["Ti", 0.2634, 0.0182, 0.9311], ["Al", 0.1761, 0.6764, 0.949], ["O", 0.4411, 0.9006, 0.8586], ["O", 0.9684, 0.6501, 0.8002], ["O", 0.3246, 0.3867, 0.7461], ["O", 0.7821, 0.3376, 0.7884], ["O", 0.0908, 0.2586, 0.7013], ["O", 0.3927, 0.3945, 0.8425], ["O", 0.8683, 0.5652, 0.6922], ["O", 0.2484, 0.8552, 0.7037], ["Ti", 0.8296, 0.8656, 0.6803], ["Ti", 0.6486, 0.1576, 0.9357], ["O", 0.6994, 0.173, 0.8583], ["O", 0.146, 0.6734, 0.9111], ["Al", 0.1186, 0.6949, 0.7733], ["O", 0.6625, 0.8291, 0.6481], ["O", 0.3483, 0.9322, 0.9123], ["O", 0.71, 0.5788, 0.8096], ["O", 0.5179, 0.0751, 0.8058], ["Ti", 0.2748, 0.5119, 0.7746], ["Ti", 0.0123, 0.7197, 0.8903], ["O", 0.1419, 0.3397, 0.6481], ["Al", 0.9165, 0.3196, 0.8115], ["Ti", 0.6889, 0.113, 0.7062], ["Ti", 0.602, 0.1753, 0.7739], ["Al", 0.5169, 0.6812, 0.6705], ["O", 0.3524, 0.1393, 0.651], ["O", 0.1442, 0.8675, 0.7601], ["O", 0.6524, 0.4001, 0.8688], ["O", 0.4944, 0.2385, 0.7569], ["O", 0.0018, 0.0182, 0.9626], ["Al", 0.1901, 0.223, 0.7266], ["Ti", 0.4822, 0.3097, 0.8876], ["O", 0.0062, 0.5264, 0.963], ["O", 0.9725, 0.1299, 0.9079], ["O", 0.2661, 0.1584, 0.9058], ["O", 0.524, 0.0333, 0.9642], ["Al", 0.8085, 0.5198, 0.7777], ["O", 0.7036, 0.7293, 0.9105], ["O", 0.8678, 0.5395, 0.9054], ["O", 0.5134, 0.1044, 0.691], ["O", 0.5088, 0.5273, 0.6496], ["O", 0.3254, 0.6375, 0.6477], ["O", 0.108, 0.1144, 0.8536], ["O", 0.2781, 0.1332, 0.7076], ["O", 0.9389, 0.4293, 0.8448], ["Al", 0.6888, 0.522, 0.6777], ["O", 0.066, 0.9008, 0.9063], ["O", 0.5083, 0.5216, 0.9616], ["O", 0.1779, 0.8362, 0.9629], ["O", 0.6794, 0.6876, 0.6905], ["O", 0.4328, 0.6921, 0.9032], ["Al", 0.0879, 0.072, 0.8922], ["O", 0.4048, 0.1568, 0.8548], ["Ti", 0.7854, 0.1, 0.8867], ["Al", 0.4113, 0.5539, 0.8736], ["Al", 0.1061, 0.9939, 0.781], ["O", 0.8993, 0.1525, 0.8143], ["O", 0.832, 0.6492, 0.9628], ["Al", 0.2847, 0.7099, 0.7146], ["O", 0.4627, 0.9444, 0.6459], ["O", 0.4515, 0.4567, 0.9], ["O", 0.8479, 0.1846, 0.6494], ["O", 0.164, 0.8338, 0.6491], ["O", 0.233, 0.7063, 0.8043], ["O", 0.6868, 0.5226, 0.7523], ["O", 0.9661, 0.5569, 0.7508], ["Al", 0.8421, 0.5101, 0.9448], ["Al", 0.9808, 0.1705, 0.6713], ["O", 0.8228, 0.276, 0.9067], ["Al", 0.7363, 0.7693, 0.8731], ["Al", 0.5134, 0.0776, 0.8449], ["O", 0.2547, 0.6531, 0.7519], ["O", 0.8776, 0.7365, 0.8604], ["O", 0.8145, 0.0167, 0.6947]]}, "structure_after_r2scan": {"lattice_angstrom": [[9.228, 5.328, 0.0], [-9.228, 5.328, 0.0], [0.0, 0.0, 44.753]], "sites_fractional": [["Si", 0.9985, 0.5031, 0.6103], ["Si", 0.1679, 0.8328, 0.6119], ["Si", 0.9957, 0.9992, 0.613], ["Si", 0.1616, 0.3308, 0.6116], ["Si", 0.3311, 0.6619, 0.6108], ["Si", 0.3362, 0.1634, 0.614], ["Si", 0.4967, 0.498, 0.6128], ["Si", 0.6645, 0.8297, 0.6118], ["Si", 0.4947, 0.9894, 0.6117], ["Si", 0.6631, 0.3374, 0.615], ["Si", 0.8328, 0.6678, 0.6108], ["Si", 0.831, 0.1668, 0.6139], ["C", 0.1672, 0.6678, 0.5972], ["C", 0.332, 0.998, 0.598], ["C", 0.1662, 0.1645, 0.6003], ["C", 0.3301, 0.4953, 0.5978], ["C", 0.4992, 0.8272, 0.5971], ["C", 0.4972, 0.3322, 0.5991], ["C", 0.6652, 0.6641, 0.598], ["C", 0.8305, 0.9993, 0.5987], ["C", 0.6628, 0.1662, 0.601], ["C", 0.8308, 0.4997, 0.5983], ["C", 0.0009, 0.8352, 0.5988], ["C", 0.9964, 0.3334, 0.598], ["Si", 0.1673, 0.6673, 0.5555], ["Si", 0.3329, 0.9997, 0.5561], ["Si", 0.1669, 0.1663, 0.5568], ["Si", 0.3328, 0.4988, 0.5559], ["Si", 0.5, 0.8319, 0.5556], ["Si", 0.4994, 0.333, 0.5567], ["Si", 0.6662, 0.6659, 0.556], ["Si", 0.8325, 0.9998, 0.5564], ["Si", 0.666, 0.167, 0.5572], ["Si", 0.8322, 0.4993, 0.556], ["Si", 0.0005, 0.8342, 0.5561], ["Si", 0.999, 0.3332, 0.556], ["C", 0.1667, 0.5, 0.5421], ["C", 0.3333, 0.8333, 0.5421], ["C", 0.1667, 1.0, 0.5421], ["C", 0.3333, 0.3333, 0.5421], ["C", 0.5, 0.6667, 0.5421], ["C", 0.5, 0.1667, 0.5421], ["C", 0.6667, 0.5, 0.5421], ["C", 0.8333, 0.8333, 0.5421], ["C", 0.6667, 1.0, 0.5421], ["C", 0.8333, 0.3333, 0.5421], ["C", 0.0, 0.6667, 0.5421], ["C", 0.0, 0.1667, 0.5421], ["Si", 0.1667, 0.5, 0.4998], ["Si", 0.3333, 0.8333, 0.4998], ["Si", 0.1667, 1.0, 0.4998], ["Si", 0.3333, 0.3333, 0.4998], ["Si", 0.5, 0.6667, 0.4998], ["Si", 0.5, 0.1667, 0.4998], ["Si", 0.6667, 0.5, 0.4998], ["Si", 0.8333, 0.8333, 0.4998], ["Si", 0.6667, 1.0, 0.4998], ["Si", 0.8333, 0.3333, 0.4998], ["Si", 0.0, 0.6667, 0.4998], ["Si", 0.0, 0.1667, 0.4998], ["C", 0.1667, 0.6667, 0.4857], ["C", 0.3333, 0.0, 0.4857], ["C", 0.1667, 0.1667, 0.4857], ["C", 0.3333, 0.5, 0.4857], ["C", 0.5, 0.8333, 0.4857], ["C", 0.5, 0.3333, 0.4857], ["C", 0.6667, 0.6667, 0.4857], ["C", 0.8333, 0.0, 0.4857], ["C", 0.6667, 0.1667, 0.4857], ["C", 0.8333, 0.5, 0.4857], ["C", 0.0, 0.8333, 0.4857], ["C", 0.0, 0.3333, 0.4857], ["Si", 0.1667, 0.6667, 0.4435], ["Si", 0.3333, 0.0, 0.4435], ["Si", 0.1667, 0.1667, 0.4435], ["Si", 0.3333, 0.5, 0.4435], ["Si", 0.5, 0.8333, 0.4435], ["Si", 0.5, 0.3333, 0.4435], ["Si", 0.6667, 0.6667, 0.4435], ["Si", 0.8333, 0.0, 0.4435], ["Si", 0.6667, 0.1667, 0.4435], ["Si", 0.8333, 0.5, 0.4435], ["Si", 0.0, 0.8333, 0.4435], ["Si", 0.0, 0.3333, 0.4435], ["C", 1.0, 0.5, 0.4296], ["C", 0.1667, 0.8333, 0.4296], ["C", 0.0, 0.0, 0.4296], ["C", 0.1667, 0.3333, 0.4296], ["C", 0.3333, 0.6667, 0.4296], ["C", 0.3333, 0.1667, 0.4296], ["C", 0.5, 0.5, 0.4296], ["C", 0.6667, 0.8333, 0.4296], ["C", 0.5, 1.0, 0.4296], ["C", 0.6667, 0.3333, 0.4296], ["C", 0.8333, 0.6667, 0.4296], ["C", 0.8333, 0.1667, 0.4296], ["Si", 1.0, 0.5, 0.3873], ["Si", 0.1667, 0.8333, 0.3873], ["Si", 0.0, 0.0, 0.3873], ["Si", 0.1667, 0.3333, 0.3873], ["Si", 0.3333, 0.6667, 0.3873], ["Si", 0.3333, 0.1667, 0.3873], ["Si", 0.5, 0.5, 0.3873], ["Si", 0.6667, 0.8333, 0.3873], ["Si", 0.5, 1.0, 0.3873], ["Si", 0.6667, 0.3333, 0.3873], ["Si", 0.8333, 0.6667, 0.3873], ["Si", 0.8333, 0.1667, 0.3873], ["C", 0.1667, 0.6667, 0.3732], ["C", 0.3333, 0.0, 0.3732], ["C", 0.1667, 0.1667, 0.3732], ["C", 0.3333, 0.5, 0.3732], ["C", 0.5, 0.8333, 0.3732], ["C", 0.5, 0.3333, 0.3732], ["C", 0.6667, 0.6667, 0.3732], ["C", 0.8333, 0.0, 0.3732], ["C", 0.6667, 0.1667, 0.3732], ["C", 0.8333, 0.5, 0.3732], ["C", 0.0, 0.8333, 0.3732], ["C", 0.0, 0.3333, 0.3732], ["H", 0.1667, 0.6667, 0.3493], ["H", 0.3333, 0.0, 0.3493], ["H", 0.1667, 0.1667, 0.3493], ["H", 0.3333, 0.5, 0.3493], ["H", 0.5, 0.8333, 0.3493], ["H", 0.5, 0.3333, 0.3493], ["H", 0.6667, 0.6667, 0.3493], ["H", 0.8333, 0.0, 0.3493], ["H", 0.6667, 0.1667, 0.3493], ["H", 0.8333, 0.5, 0.3493], ["H", 0.0, 0.8333, 0.3493], ["H", 0.0, 0.3333, 0.3493], ["Si", 0.0042, 0.5065, 0.0008], ["Si", 0.1705, 0.8382, 0.0009], ["Si", 0.0008, 0.0004, 0.9996], ["Si", 0.1645, 0.3311, 0.9982], ["Si", 0.3345, 0.6673, 0.0002], ["Si", 0.334, 0.1658, 0.0004], ["Si", 0.5015, 0.5037, 0.9989], ["Si", 0.6659, 0.833, 0.0004], ["Si", 0.502, 0.0029, 0.0008], ["Si", 0.6736, 0.3342, 0.9996], ["Si", 0.8324, 0.666, 0.9999], ["Si", 0.8342, 0.1663, 0.0003], ["C", 0.1699, 0.6703, 0.0146], ["C", 0.336, 0.0019, 0.015], ["C", 0.1682, 0.1677, 0.0139], ["C", 0.3323, 0.4986, 0.013], ["C", 0.5001, 0.8349, 0.014], ["C", 0.5043, 0.3357, 0.0119], ["C", 0.6674, 0.6676, 0.0142], ["C", 0.8335, 0.0001, 0.014], ["C", 0.6692, 0.1676, 0.0142], ["C", 0.8352, 0.5007, 0.0146], ["C", 0.0008, 0.8339, 0.0133], ["C", 0.0004, 0.3357, 0.0133], ["Si", 0.1673, 0.6672, 0.0565], ["Si", 0.3336, 1.0, 0.0566], ["Si", 0.167, 0.167, 0.0559], ["Si", 0.3328, 0.4992, 0.0556], ["Si", 0.4997, 0.8336, 0.0562], ["Si", 0.501, 0.3342, 0.0555], ["Si", 0.6667, 0.6667, 0.0561], ["Si", 0.8332, 0.9998, 0.0561], ["Si", 0.6673, 0.1669, 0.0564], ["Si", 0.8334, 0.4997, 0.0564], ["Si", 1.0, 0.8335, 0.0559], ["Si", 0.0, 0.3337, 0.0559], ["C", 0.1667, 0.5, 0.0702], ["C", 0.3333, 0.8333, 0.0702], ["C", 0.1667, 1.0, 0.0702], ["C", 0.3333, 0.3333, 0.0702], ["C", 0.5, 0.6667, 0.0702], ["C", 0.5, 0.1667, 0.0702], ["C", 0.6667, 0.5, 0.0702], ["C", 0.8333, 0.8333, 0.0702], ["C", 0.6667, 1.0, 0.0702], ["C", 0.8333, 0.3333, 0.0702], ["C", 0.0, 0.6667, 0.0702], ["C", 0.0, 0.1667, 0.0702], ["Si", 0.1667, 0.5, 0.1125], ["Si", 0.3333, 0.8333, 0.1125], ["Si", 0.1667, 1.0, 0.1125], ["Si", 0.3333, 0.3333, 0.1125], ["Si", 0.5, 0.6667, 0.1125], ["Si", 0.5, 0.1667, 0.1125], ["Si", 0.6667, 0.5, 0.1125], ["Si", 0.8333, 0.8333, 0.1125], ["Si", 0.6667, 1.0, 0.1125], ["Si", 0.8333, 0.3333, 0.1125], ["Si", 0.0, 0.6667, 0.1125], ["Si", 0.0, 0.1667, 0.1125], ["C", 0.1667, 0.6667, 0.1266], ["C", 0.3333, 0.0, 0.1266], ["C", 0.1667, 0.1667, 0.1266], ["C", 0.3333, 0.5, 0.1266], ["C", 0.5, 0.8333, 0.1266], ["C", 0.5, 0.3333, 0.1266], ["C", 0.6667, 0.6667, 0.1266], ["C", 0.8333, 0.0, 0.1266], ["C", 0.6667, 0.1667, 0.1266], ["C", 0.8333, 0.5, 0.1266], ["C", 0.0, 0.8333, 0.1266], ["C", 0.0, 0.3333, 0.1266], ["Si", 0.1667, 0.6667, 0.1688], ["Si", 0.3333, 0.0, 0.1688], ["Si", 0.1667, 0.1667, 0.1688], ["Si", 0.3333, 0.5, 0.1688], ["Si", 0.5, 0.8333, 0.1688], ["Si", 0.5, 0.3333, 0.1688], ["Si", 0.6667, 0.6667, 0.1688], ["Si", 0.8333, 0.0, 0.1688], ["Si", 0.6667, 0.1667, 0.1688], ["Si", 0.8333, 0.5, 0.1688], ["Si", 0.0, 0.8333, 0.1688], ["Si", 0.0, 0.3333, 0.1688], ["C", 1.0, 0.5, 0.1827], ["C", 0.1667, 0.8333, 0.1827], ["C", 0.0, 0.0, 0.1827], ["C", 0.1667, 0.3333, 0.1827], ["C", 0.3333, 0.6667, 0.1827], ["C", 0.3333, 0.1667, 0.1827], ["C", 0.5, 0.5, 0.1827], ["C", 0.6667, 0.8333, 0.1827], ["C", 0.5, 1.0, 0.1827], ["C", 0.6667, 0.3333, 0.1827], ["C", 0.8333, 0.6667, 0.1827], ["C", 0.8333, 0.1667, 0.1827], ["Si", 1.0, 0.5, 0.225], ["Si", 0.1667, 0.8333, 0.225], ["Si", 0.0, 0.0, 0.225], ["Si", 0.1667, 0.3333, 0.225], ["Si", 0.3333, 0.6667, 0.225], ["Si", 0.3333, 0.1667, 0.225], ["Si", 0.5, 0.5, 0.225], ["Si", 0.6667, 0.8333, 0.225], ["Si", 0.5, 1.0, 0.225], ["Si", 0.6667, 0.3333, 0.225], ["Si", 0.8333, 0.6667, 0.225], ["Si", 0.8333, 0.1667, 0.225], ["C", 0.1667, 0.6667, 0.2391], ["C", 0.3333, 0.0, 0.2391], ["C", 0.1667, 0.1667, 0.2391], ["C", 0.3333, 0.5, 0.2391], ["C", 0.5, 0.8333, 0.2391], ["C", 0.5, 0.3333, 0.2391], ["C", 0.6667, 0.6667, 0.2391], ["C", 0.8333, 0.0, 0.2391], ["C", 0.6667, 0.1667, 0.2391], ["C", 0.8333, 0.5, 0.2391], ["C", 0.0, 0.8333, 0.2391], ["C", 0.0, 0.3333, 0.2391], ["H", 0.1667, 0.6667, 0.263], ["H", 0.3333, 0.0, 0.263], ["H", 0.1667, 0.1667, 0.263], ["H", 0.3333, 0.5, 0.263], ["H", 0.5, 0.8333, 0.263], ["H", 0.5, 0.3333, 0.263], ["H", 0.6667, 0.6667, 0.263], ["H", 0.8333, 0.0, 0.263], ["H", 0.6667, 0.1667, 0.263], ["H", 0.8333, 0.5, 0.263], ["H", 0.0, 0.8333, 0.263], ["H", 0.0, 0.3333, 0.263], ["O", 0.1209, 0.6912, 0.8587], ["O", 0.4152, 0.5166, 0.7959], ["O", 0.8, 0.9088, 0.8634], ["Ti", 0.1261, 0.5526, 0.8351], ["Al", 0.7786, 0.3079, 0.8701], ["Ti", 0.3023, 0.7303, 0.887], ["O", 0.0682, 0.0079, 0.7453], ["O", 0.5255, 0.3601, 0.7019], ["Al", 0.5034, 0.3538, 0.7426], ["O", 0.0174, 0.5289, 0.6472], ["O", 0.2127, 0.0724, 0.7996], ["O", 0.252, 0.5309, 0.8594], ["Al", 0.9285, 0.4469, 0.7146], ["Al", 0.2695, 0.1325, 0.8344], ["O", 0.9301, 0.8516, 0.8072], ["O", 0.3287, 0.6695, 0.9634], ["O", 0.4321, 0.696, 0.6997], ["Al", 0.8568, 0.6674, 0.82], ["O", 0.1138, 0.519, 0.6995], ["O", 0.3339, 0.1475, 0.9643], ["O", 0.5228, 0.1645, 0.9157], ["O", 0.5547, 0.607, 0.8537], ["O", 0.6293, 0.0257, 0.7419], ["O", 0.6478, 0.8215, 0.9641], ["Al", 0.1526, 0.4937, 0.6629], ["O", 0.8118, 0.2602, 0.7086], ["O", 0.6531, 0.9799, 0.9157], ["Al", 0.4265, 0.1893, 0.6857], ["Al", 0.5187, 0.4833, 0.8232], ["Al", 0.9932, 0.6833, 0.6696], ["O", 0.6603, 0.3643, 0.6507], ["O", 0.9793, 0.0019, 0.6503], ["O", 0.9912, 0.8231, 0.695], ["Ti", 0.541, 0.6741, 0.9382], ["O", 0.138, 0.3106, 0.9623], ["O", 0.8338, 0.1592, 0.9625], ["Al", 0.1386, 0.9044, 0.7229], ["Al", 0.3425, 0.9132, 0.673], ["Al", 0.993, 0.1548, 0.9466], ["O", 0.094, 0.3821, 0.7957], ["O", 0.7089, 0.3355, 0.9623], ["O", 0.8478, 0.6808, 0.6478], ["Al", 0.9328, 0.9866, 0.8329], ["Ti", 0.337, 0.0291, 0.9352], ["Al", 0.1947, 0.6965, 0.9458], ["O", 0.4286, 0.8486, 0.8605], ["O", 0.9504, 0.5984, 0.8003], ["O", 0.3145, 0.3367, 0.747], ["O", 0.7712, 0.2854, 0.788], ["O", 0.0821, 0.221, 0.7026], ["O", 0.3876, 0.32, 0.8402], ["O", 0.8613, 0.5369, 0.6926], ["O", 0.2416, 0.8138, 0.7053], ["Ti", 0.8308, 0.8399, 0.6795], ["Ti", 0.6654, 0.1469, 0.9364], ["O", 0.6854, 0.1167, 0.8582], ["O", 0.1174, 0.6274, 0.9108], ["Al", 0.1035, 0.6453, 0.7733], ["O", 0.6581, 0.8126, 0.6488], ["O", 0.3315, 0.8594, 0.9183], ["O", 0.6882, 0.5206, 0.8093], ["O", 0.5139, 0.0189, 0.805], ["Ti", 0.2634, 0.4593, 0.7739], ["Ti", 0.9857, 0.6747, 0.89], ["O", 0.1382, 0.3316, 0.6488], ["Al", 0.9102, 0.2706, 0.8098], ["Ti", 0.6793, 0.0783, 0.7047], ["Ti", 0.5932, 0.1235, 0.7732], ["Al", 0.5186, 0.6622, 0.6708], ["O", 0.3483, 0.1478, 0.6501], ["O", 0.1226, 0.8141, 0.7592], ["O", 0.6411, 0.35, 0.8686], ["O", 0.4868, 0.1928, 0.7581], ["O", 0.9961, 0.0097, 0.9636], ["Al", 0.1764, 0.176, 0.7268], ["Ti", 0.4612, 0.259, 0.8829], ["O", 0.013, 0.5387, 0.9638], ["O", 0.9722, 0.1028, 0.9079], ["O", 0.2593, 0.0939, 0.9066], ["O", 0.5143, 0.0276, 0.9638], ["Al", 0.7955, 0.467, 0.7772], ["O", 0.6706, 0.6933, 0.9109], ["O", 0.8418, 0.517, 0.9084], ["O", 0.4987, 0.0713, 0.6922], ["O", 0.4975, 0.5103, 0.6494], ["O", 0.3186, 0.6349, 0.6476], ["O", 0.0972, 0.0582, 0.855], ["O", 0.267, 0.0901, 0.7083], ["O", 0.9251, 0.3781, 0.8431], ["Al", 0.6802, 0.4918, 0.6796], ["O", 0.0125, 0.8409, 0.9039], ["O", 0.5018, 0.5209, 0.9624], ["O", 0.1907, 0.8454, 0.9639], ["O", 0.6768, 0.6617, 0.6905], ["O", 0.403, 0.644, 0.9056], ["Al", 0.0785, 0.0231, 0.8945], ["O", 0.3895, 0.0905, 0.8542], ["Ti", 0.7799, 0.0547, 0.8877], ["Al", 0.3963, 0.5206, 0.8774], ["Al", 0.0796, 0.9353, 0.78], ["O", 0.8965, 0.1071, 0.8158], ["O", 0.8235, 0.6446, 0.9641], ["Al", 0.2761, 0.6687, 0.7162], ["O", 0.4658, 0.939, 0.6459], ["O", 0.4126, 0.3866, 0.8963], ["O", 0.8458, 0.1712, 0.6502], ["O", 0.1671, 0.823, 0.6499], ["O", 0.217, 0.664, 0.8047], ["O", 0.6782, 0.4754, 0.7518], ["O", 0.9541, 0.5062, 0.7512], ["Al", 0.8428, 0.51, 0.9471], ["Al", 0.9756, 0.1503, 0.6715], ["O", 0.8144, 0.2433, 0.9047], ["Al", 0.7187, 0.719, 0.8737], ["Al", 0.501, 0.0171, 0.8439], ["O", 0.2449, 0.6065, 0.7528], ["O", 0.8501, 0.6797, 0.8587], ["O", 0.8083, 0.9879, 0.6942]]}, "definitions": "The barrier for holes is the channel's valence edge less the insulator's, and that for electrons is the insulator's conduction edge less the channel's. By our own rule, the glass's valence edge passes over one filled level for every 20 anions, which in oxides usually puts it 0.2 to 0.7 eV under the highest, and with nitrogen can put it further. Its conduction edge passes over up to as many empty levels that are spread over fewer than ten atoms.", "run_times": ["r²SCAN and HSE06 on the channel's crystal (8 atoms): 8 s on 16 vCPUs (Intel Xeon).", "melt, quench and vibrations of the glass with PET-MAD, 6 runs (114 atoms): 2,612 to 3,048 s each on 4 vCPUs (AMD EPYC).", "r²SCAN relaxation of the glass in the DFT code, 6 runs (114 atoms): 104 to 600 s each on 16 vCPUs (AMD EPYC, Intel Xeon).", "levels of the glass in the DFT code, once with HSE06 and twice with dielectric-dependent PBE0, 6 runs (114 atoms): 201 to 953 s each on 16 vCPUs (AMD EPYC).", "melt and quench of the insulator on the channel with PET-MAD, 10 runs (286 atoms): 925 to 2,164 s each on 16 vCPUs (AMD EPYC, Intel Xeon).", "r²SCAN relaxation of the stack in the DFT code, 10 runs (382 atoms): 219 to 510 s each on 16 vCPUs (Intel Xeon)."]}